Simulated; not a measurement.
{"formula": "Ca2PdSnO6", "space_group": "P2_1/c", "property": "elastic stiffness", "method": {"name": "r²SCAN, from the stresses under strains of about 1% with the atoms relaxed, at 0 K", "program": "dft", "known_error": "In our tests of r²SCAN on semiconductors and insulators without moments, the bulk modulus was typically 6% from the measured one (167 crystals), and the shear modulus 4%, mostly too high (57)."}, "notes": ["The constants are the independent ones, in Voigt's notation, with x along a and y in the plane of a and b.", "The first three moduli are a polycrystal's, as Hill's means of Reuss's and Voigt's bounds, and they give the sound speeds and the Debye temperature. The hydrostatic bulk modulus is a single crystal's, in the limit of zero pressure. The minimum conductivity is Cahill's estimate of what vibrations alone would carry in the same solid fully disordered, at high temperature, and isn't the crystal's.", "An elastically stable crystal can still have unstable vibrations.", "The values leave out spin–orbit coupling.", "The remaining notes are on the crystal's structure and ground state.", "The gap of an oxide of Zn, Cd, In or tetravalent Sn in r²SCAN is often half the real one."], "structure": {"cell": {"a": 5.449, "b": 5.621, "c": 9.441, "beta": 124.65}, "sites": [["Ca", "4e", 0.2328, 0.0581, 0.749], ["Pd", "2a", 0, 0, 0], ["Sn", "2d", 0.5, 0, 0.5], ["O", "4e", 0.1408, 0.2035, 0.4462], ["O", "4e", 0.2443, 0.7001, 0.4455], ["O", "4e", 0.3508, 0.0365, 0.2466]], "relaxed_in": "r²SCAN", "starting_structure": "a calculated one from the Alexandria database"}, "values": {"bulk_modulus_GPa": 168, "shear_modulus_GPa": 79.7, "young_modulus_GPa": 206, "poisson_ratio": 0.29, "elastically_stable": true, "elastic_constants_GPa": {"C11": 251, "C12": 139, "C13": 101, "C22": 282, "C23": 102, "C33": 293, "C44": 86.8, "C55": 64.8, "C66": 93.7, "C15": -4.7, "C25": -2.0, "C35": 9.6, "C46": -2.3}, "density_g_per_cm3": 5.6, "hydrostatic_bulk_modulus_GPa": 168, "bulk_modulus_bounds_GPa": [168, 168], "shear_modulus_bounds_GPa": [78.2, 81.3], "universal_anisotropy_index": 0.2, "bulk_over_shear_modulus": 2.1, "young_moduli_along_x_y_z_GPa": [172, 196, 239], "linear_compressibilities_along_x_y_z_per_TPa": [2.2, 1.71, 2.06], "longitudinal_sound_speed_km_per_s": 6.99, "transverse_sound_speed_km_per_s": 3.77, "mean_sound_speed_km_per_s": 4.21, "debye_temperature_K": 549, "minimum_lattice_thermal_conductivity_W_per_m_K": 1.6}, "ground_state": {"method": "r²SCAN", "program": "dft", "energy_above_hull_meV_per_atom": 35, "magnetic_order": "none"}, "run_times": {"this_property": ["r²SCAN relaxation in a fixed cell for the elastic constants, 9 runs (20 atoms, 72 k-points): from 8 s (3 steps) to 34 s (4 steps) on 16 vCPUs, summing to 3.0 min."]}}